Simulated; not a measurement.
{"material": "amorphous SiO₂/largely crystalline HfO₂ with an oxide layer of 75% Mo and 25% Pb", "family": "dipole layers between amorphous silica and largely crystalline hafnia", "design": {"dopant": "Mo", "codopant": "Pb", "share": 25}, "added_cations_1e14_per_cm2": {"Mo": 5.44, "Pb": 1.81}, "method": "Learned potentials made this structure. NEP89 quenched the two films, and PET-MAD relaxed them, and then, with every mass set to 25 u, melted the middle of the stack at 5000 K, held it at 3200 K for 4.5 ps, cooled it to 1400 K in 9 ps and then to 100 K, and relaxed it. r²SCAN at 500 eV (PAW, Γ point, dipole correction) then relaxed it for up to 12 steps, towards 0.12 eV/Å. Atoms tagged 0 stayed where the potentials put them, and those tagged 2 moved as one body. The undoped stacks' and crystalline oxides' values were calculated beforehand in the DFT code, with the same PAW files. A threshold shift is the vacuum step of a blank, which is the same stack with a layer of HfO₂, less this stack's.", "check_against_measurements": "This method missed its check: for six elements, differences between mean shifts were 0.32 V off, where 0.25 was allowed and predicting no change gives 0.44. That supports a large change's direction, and not its size. The other quantities are unchecked. No measured shift was compared for Mo. No measured shift was compared for Pb.", "limits": "There is no silicon channel, gate metal or fixed charge, and the layer was put at the interface by hand. The potentials have no explicit long-range electrostatics. PET-MAD's energies favour large dipoles more than r²SCAN's do, so it probably exaggerates differences between layers. The slab's free faces can set its gap. The melt's height is fixed by an assumed volume for each oxide, which the added thickness mostly repeats.", "note": "This is one small glass. Its step scatters from glass to glass by 0.6 to 1.2 V, depending on the layer, so only the mean of many is a prediction. A state's shares are as the DFT code divides it among the atoms, and another division would give other shares.", "zero_of_the_shifts": "The blank only adds HfO₂ to HfO₂, which should shift nothing, yet its vacuum step lies 0.26 ± 0.05 V from that of the stack with no layer, for an unknown cause. So the zero of these shifts is unsure by about that much, and those from the blank were mostly more negative than the measured ones.", "threshold_shift_of_all_cells_V": {"mean": -0.467, "standard_error": 0.072, "cells": 124, "mean_from_the_stack_with_no_layer": -0.209}, "r2SCAN": {"vacuum_step_hafnia_less_silica_eV": -1.473, "slab_gap_eV": 2.024, "highest_filled_state_shares": {"O": 0.95, "Si": 0.0, "Hf": 0.05, "Mo": 0.0, "Pb": 0.0}, "lowest_empty_state_shares": {"O": 0.36, "Si": 0.0, "Hf": 0.05, "Mo": 0.59, "Pb": 0.0}, "threshold_shift_V": -0.152, "largest_force_left_eV_per_angstrom": 0.097, "dopants": {"Mo": {"effective_coordination_number": 4.29, "oxygen_bond_angstrom": 1.81, "share_of_its_oxygens_on_Si": 0.21, "share_of_its_oxygens_on_Hf": 0.69}, "Pb": {"effective_coordination_number": 4.59, "oxygen_bond_angstrom": 2.441, "share_of_its_oxygens_on_Si": 0.3, "share_of_its_oxygens_on_Hf": 0.5}}, "Si_O_Si_bridges": 43, "oxygens_on_one_Si": 10, "O_O_bonds": 0}, "structure_from_the_learned_potentials": {"cell_angstrom": [10.5, 10.5, 31.0], "elements": "O Si O O O O O O O O O O O Si Si Si O O Si Si O O O O Si Si O Si Si O Si O Si O O O O Si O Si Si O O O Si O O O O O Si O O O O O O O Si O Si O Si O O Si Si Si Si O O O O Hf O O O Hf O O O Hf O O Hf O O Hf Hf O O Hf O O O O Hf O O O O Hf Hf O Hf O Hf Hf O Hf O O O Hf O O Hf O O Hf O O O Hf Hf O Hf O O O O Hf Hf O O Hf O O O O O Hf O O O O O O O O O O Mo Pb O O O Mo Pb O O O O O O Mo O Mo Mo O Mo O", "tags": "1001100011101111001100100000111001101100011111010110100111100001110011001211212221112211222111111221212222212112122211212211211122122112211122211111111111111111111111111111", "positions_angstrom": [[3.832, 8.82, 18.627], [8.002, 7.991, 6.309], [7.133, 3.147, 7.68], [7.988, 6.544, 9.758], [8.312, 2.863, 12.21], [8.863, 3.274, 5.772], [6.727, 7.056, 5.922], [1.797, 2.548, 8.759], [1.772, 6.065, 13.648], [3.549, 4.997, 15.517], [3.098, 7.991, 10.123], [3.029, 1.208, 6.845], [10.152, 7.383, 12.942], [5.041, 10.48, 12.286], [0.81, 2.624, 14.966], [2.032, 5.443, 15.139], [7.755, 9.486, 5.647], [6.931, 1.698, 5.423], [4.91, 4.938, 11.668], [10.364, 8.894, 13.52], [6.109, 5.636, 8.055], [7.339, 0.576, 7.783], [10.126, 4.85, 12.449], [2.779, 5.827, 8.661], [5.842, 5.8, 6.468], [6.678, 1.872, 8.55], [9.803, 2.257, 8.228], [6.895, 0.259, 6.225], [4.433, 8.817, 9.703], [1.215, 6.391, 10.997], [9.902, 3.264, 12.253], [10.271, 7.116, 8.44], [10.006, 3.238, 6.909], [0.398, 0.457, 9.831], [4.939, 3.443, 12.225], [5.298, 10.439, 6.227], [6.082, 5.197, 10.618], [7.569, 1.587, 11.529], [10.113, 4.796, 7.355], [2.876, 5.554, 7.061], [8.895, 7.682, 9.098], [6.997, 2.059, 10.091], [0.018, 2.497, 13.544], [4.929, 9.887, 10.799], [0.598, 6.145, 12.5], [0.295, 9.776, 12.214], [8.03, 8.326, 7.894], [3.55, 5.455, 11.038], [1.516, 6.285, 6.476], [4.807, 9.37, 13.397], [9.964, 10.1, 10.857], [4.183, 9.732, 8.392], [6.386, 0.898, 12.403], [0.881, 2.665, 6.26], [4.234, 6.1, 6.337], [9.385, 8.764, 10.174], [6.09, 4.685, 18.306], [1.032, 8.868, 14.68], [2.614, 6.432, 10.169], [3.01, 3.944, 6.867], [10.464, 6.344, 7.016], [6.355, 4.455, 5.653], [4.367, 0.51, 7.43], [0.074, 2.848, 10.814], [8.676, 0.465, 11.26], [6.415, 6.291, 9.489], [2.219, 2.569, 7.179], [7.271, 3.165, 6.067], [0.393, 2.04, 9.445], [5.592, 7.684, 9.569], [9.401, 7.14, 6.01], [5.075, 1.674, 8.333], [0.298, 7.209, 21.896], [9.072, 10.165, 25.149], [1.955, 9.786, 20.282], [4.285, 7.575, 15.399], [5.572, 8.701, 23.756], [7.282, 3.552, 19.379], [2.072, 0.924, 23.569], [2.073, 3.45, 23.757], [7.323, 0.958, 25.525], [8.932, 5.977, 21.418], [4.836, 2.796, 14.834], [1.618, 6.69, 16.166], [7.321, 7.583, 24.045], [3.821, 6.209, 25.517], [5.692, 2.408, 19.894], [7.513, 8.765, 19.451], [2.073, 10.166, 25.15], [3.824, 9.017, 25.577], [9.07, 0.919, 23.566], [5.69, 1.028, 21.477], [7.391, 2.05, 21.947], [0.509, 7.783, 18.312], [2.483, 3.704, 12.933], [9.401, 7.754, 16.165], [3.838, 3.348, 20.113], [3.823, 0.959, 25.52], [2.073, 8.7, 23.758], [6.03, 10.21, 15.803], [5.573, 6.176, 23.564], [9.93, 0.92, 17.76], [3.822, 2.334, 24.05], [9.072, 3.444, 23.761], [5.572, 4.918, 25.146], [7.319, 3.769, 25.576], [3.821, 7.585, 24.047], [7.797, 9.087, 15.711], [7.321, 9.017, 25.572], [1.986, 5.817, 21.512], [3.974, 2.157, 21.791], [0.324, 3.766, 25.576], [0.737, 2.255, 18.925], [5.573, 10.168, 25.149], [9.074, 8.696, 23.758], [0.32, 6.207, 25.526], [8.926, 0.671, 21.298], [3.843, 7.439, 21.885], [9.076, 6.168, 23.565], [0.232, 8.551, 20.325], [2.067, 6.173, 23.567], [3.823, 3.768, 25.575], [2.105, 7.216, 20.128], [4.862, 3.743, 16.721], [0.322, 7.579, 24.051], [3.585, 3.702, 18.179], [5.658, 6.321, 21.482], [1.885, 3.976, 20.351], [0.323, 9.016, 25.577], [7.322, 6.21, 25.517], [7.15, 8.187, 17.545], [2.072, 4.917, 25.149], [7.321, 2.332, 24.051], [5.846, 7.58, 19.935], [6.908, 2.558, 17.314], [0.323, 2.331, 24.05], [5.572, 3.451, 23.755], [8.812, 1.991, 19.508], [10.458, 2.204, 21.642], [0.144, 4.796, 21.631], [5.575, 0.925, 23.568], [9.072, 4.916, 25.149], [0.32, 0.956, 25.521], [9.262, 4.47, 19.638], [7.232, 10.084, 21.066], [3.751, 1.035, 12.518], [4.566, 1.538, 17.084], [9.342, 9.916, 19.317], [7.383, 7.25, 22.026], [8.958, 7.394, 19.99], [10.474, 1.973, 16.181], [6.253, 10.463, 18.72], [6.192, 0.866, 17.221], [5.192, 6.893, 17.862], [7.116, 4.906, 20.96], [1.024, 4.197, 15.366], [8.247, 0.26, 16.864], [0.094, 3.298, 20.23], [3.407, 9.846, 15.04], [2.291, 1.902, 14.74], [0.634, 9.943, 17.054], [6.889, 7.603, 14.55], [5.154, 5.959, 12.953], [8.992, 9.463, 14.182], [6.069, 5.307, 15.722], [0.536, 8.142, 16.605], [4.506, 9.898, 21.117], [3.394, 8.774, 20.3], [5.477, 6.562, 14.624], [10.262, 9.836, 21.712], [3.667, 2.617, 13.462], [4.059, 5.046, 21.055]]}, "structure_after_r2SCAN": {"cell_angstrom": [10.5, 10.5, 31.0], "elements": "O Si O O O O O O O O O O O Si Si Si O O Si Si O O O O Si Si O Si Si O Si O Si O O O O Si O Si Si O O O Si O O O O O Si O O O O O O O Si O Si O Si O O Si Si Si Si O O O O Hf O O O Hf O O O Hf O O Hf O O Hf Hf O O Hf O O O O Hf O O O O Hf Hf O Hf O Hf Hf O Hf O O O Hf O O Hf O O Hf O O O Hf Hf O Hf O O O O Hf Hf O O Hf O O O O O Hf O O O O O O O O O O Mo Pb O O O Mo Pb O O O O O O Mo O Mo Mo O Mo O", "tags": "1001100011101111001100100000111001101100011111010110100111100001110011001211212221112211222111111221212222212112122211212211211122122112211122211111111111111111111111111111", "positions_angstrom": [[3.67, 8.738, 18.42], [8.002, 7.991, 6.309], [7.133, 3.147, 7.68], [8.002, 6.537, 9.762], [8.305, 2.87, 12.205], [8.863, 3.274, 5.772], [6.727, 7.056, 5.922], [1.797, 2.548, 8.759], [1.768, 6.051, 13.608], [3.547, 4.95, 15.42], [3.12, 7.986, 10.131], [3.029, 1.208, 6.845], [10.156, 7.387, 12.916], [5.021, 10.511, 12.24], [0.842, 2.579, 14.901], [2.032, 5.406, 15.083], [7.755, 9.486, 5.647], [6.931, 1.698, 5.423], [4.914, 4.984, 11.621], [10.415, 8.902, 13.465], [6.109, 5.636, 8.055], [7.339, 0.576, 7.783], [10.126, 4.844, 12.431], [2.779, 5.827, 8.661], [5.842, 5.8, 6.468], [6.678, 1.872, 8.55], [9.803, 2.257, 8.228], [6.895, 0.259, 6.225], [4.454, 8.806, 9.69], [1.206, 6.398, 10.973], [9.897, 3.259, 12.229], [10.271, 7.116, 8.44], [10.006, 3.238, 6.909], [0.395, 0.453, 9.8], [4.983, 3.524, 12.254], [5.298, 10.439, 6.227], [6.084, 5.168, 10.563], [7.583, 1.578, 11.533], [10.113, 4.796, 7.355], [2.876, 5.554, 7.061], [8.895, 7.682, 9.098], [7.016, 2.03, 10.089], [0.019, 2.472, 13.501], [5.008, 9.844, 10.785], [0.591, 6.143, 12.469], [0.372, 9.756, 12.152], [8.03, 8.326, 7.894], [3.522, 5.419, 11.009], [1.516, 6.285, 6.476], [4.675, 9.471, 13.384], [9.981, 10.1, 10.84], [4.183, 9.732, 8.392], [6.384, 0.899, 12.399], [0.881, 2.665, 6.26], [4.234, 6.1, 6.337], [9.365, 8.772, 10.173], [6.071, 4.672, 18.118], [1.073, 8.859, 14.628], [2.61, 6.434, 10.159], [3.01, 3.944, 6.867], [10.464, 6.344, 7.016], [6.355, 4.455, 5.653], [4.367, 0.51, 7.43], [0.062, 2.845, 10.794], [8.716, 0.47, 11.301], [6.433, 6.29, 9.472], [2.219, 2.569, 7.179], [7.271, 3.165, 6.067], [0.393, 2.036, 9.432], [5.605, 7.674, 9.543], [9.401, 7.14, 6.01], [5.075, 1.674, 8.333], [0.146, 7.146, 21.736], [8.909, 10.123, 24.979], [1.807, 9.772, 20.042], [4.353, 7.588, 15.305], [5.408, 8.66, 23.586], [7.166, 3.514, 19.247], [1.908, 0.883, 23.399], [1.909, 3.408, 23.587], [7.159, 0.917, 25.355], [8.779, 5.928, 21.264], [4.839, 2.712, 14.732], [1.666, 6.643, 16.14], [7.158, 7.541, 23.875], [3.657, 6.168, 25.347], [5.534, 2.406, 19.736], [7.392, 8.739, 19.316], [1.909, 10.125, 24.98], [3.66, 8.976, 25.407], [8.907, 0.877, 23.396], [5.545, 1.013, 21.3], [7.246, 2.035, 21.766], [0.29, 7.667, 18.201], [2.457, 3.682, 12.85], [9.422, 7.698, 15.942], [3.63, 3.298, 19.938], [3.659, 0.917, 25.35], [1.909, 8.658, 23.588], [6.093, 10.236, 15.647], [5.409, 6.134, 23.394], [9.972, 0.858, 17.686], [3.658, 2.292, 23.88], [8.908, 3.403, 23.591], [5.409, 4.877, 24.976], [7.156, 3.727, 25.406], [3.657, 7.544, 23.877], [7.857, 9.12, 15.608], [7.158, 8.975, 25.402], [1.835, 5.791, 21.338], [3.81, 2.115, 21.622], [0.16, 3.724, 25.406], [0.721, 2.167, 18.883], [5.41, 10.126, 24.979], [8.91, 8.654, 23.588], [0.156, 6.165, 25.356], [8.809, 0.628, 21.17], [3.695, 7.424, 21.695], [8.912, 6.127, 23.395], [0.099, 8.519, 20.197], [1.903, 6.132, 23.397], [3.659, 3.727, 25.405], [1.949, 7.21, 19.97], [4.842, 3.736, 16.559], [0.158, 7.538, 23.881], [3.559, 3.693, 18.006], [5.504, 6.29, 21.308], [1.712, 4.043, 20.118], [0.159, 8.974, 25.407], [7.158, 6.168, 25.347], [7.127, 8.163, 17.394], [1.908, 4.876, 24.979], [7.157, 2.29, 23.881], [5.73, 7.559, 19.77], [6.927, 2.539, 17.188], [0.159, 2.289, 23.88], [5.408, 3.41, 23.585], [8.777, 1.988, 19.409], [10.323, 2.176, 21.54], [0.002, 4.723, 21.514], [5.411, 0.884, 23.398], [8.909, 4.875, 24.979], [0.156, 0.915, 25.351], [9.133, 4.449, 19.504], [7.102, 10.063, 20.931], [3.752, 1.11, 12.294], [4.554, 1.521, 16.957], [9.239, 9.894, 19.218], [7.226, 7.206, 21.864], [8.819, 7.371, 19.876], [10.533, 1.901, 16.12], [6.206, 10.437, 18.563], [6.186, 0.868, 17.071], [5.143, 6.853, 17.679], [6.962, 4.88, 20.804], [1.034, 4.153, 15.314], [8.282, 0.25, 16.783], [-0.062, 3.25, 20.108], [3.332, 9.893, 15.088], [2.311, 1.854, 14.649], [0.669, 9.854, 17.031], [6.953, 7.712, 14.36], [5.161, 6.112, 12.8], [9.07, 9.541, 14.11], [6.092, 5.346, 15.526], [0.523, 8.062, 16.524], [4.368, 9.89, 20.868], [3.242, 8.748, 20.094], [5.562, 6.652, 14.471], [10.157, 9.799, 21.599], [3.669, 2.611, 13.341], [3.919, 4.994, 20.878]]}, "run_times": ["melt and quench of 2 cells with the learned potential PET-MAD, 64 runs (172 atoms): 2,298 to 9,386 s each on 4 vCPUs (AMD EPYC, Intel Xeon).", "r²SCAN relaxation, 128 runs (172 atoms): 112 to 1,208 s each on 16 vCPUs (AMD EPYC, Intel Xeon).", "HSE06 single point, 4 runs (172 atoms): 526 to 946 s each on 16 vCPUs (AMD EPYC, Intel Xeon)."]}